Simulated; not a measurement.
{"formula": "K3Ta3Si2O13", "space_group": "P-62m", "property": "band gap under pressure", "method": {"name": "r²SCAN, from cells of slightly less and more volume with the shape and atoms relaxed, at 0 K", "program": "dft", "known_error": "In our tests of r²SCAN on nine mostly stiff crystals without moments, the gap's dE/d ln V was on average 1.0 eV from the measured one and its dE/dP 7 meV per GPa, though a soft crystal's error per GPa can be many times that."}, "notes": ["The slopes leave out spin–orbit coupling, which can change them.", "The remaining notes are on the crystal's structure and ground state.", "A real form can lie above another if it is made at high pressure or temperature. DFT can also misrank two forms, as r²SCAN puts rutile above anatase, and hcp Co above bcc.", "In a wide-gap oxide of Ti, V, Nb, Ta, Mo or W, the gap in r²SCAN is typically 0 to 15% below the measured edge of absorption, by our tests."], "values": {"gap_slope_with_pressure_meV_per_GPa": 45.4, "gap_slope_with_log_volume_eV": -5.26, "least_direct_gap_slope_with_log_volume_eV": -5.26, "hydrostatic_bulk_modulus_GPa": 116}, "structure": {"cell": {"a": 9.103, "c": 7.784}, "sites": [["K", "3f", 0.3953, 0, 0], ["K", "3g", 0.4015, 0, 0.5], ["Ta", "6i", 0.7629, 0, 0.2501], ["Si", "4h", "1/3", "2/3", 0.2109], ["O", "2c", "1/3", "2/3", 0], ["O", "3f", 0.7262, 0, 0], ["O", "3g", 0.7728, 0, 0.5], ["O", "6i", 0.1767, 0, 0.2314], ["O", "12l", 0.1808, 0.6948, 0.2733]], "relaxed_in": "r²SCAN", "starting_structure": "a measured one from the Crystallography Open Database"}, "ground_state": {"method": "r²SCAN", "program": "dft", "energy_above_hull_meV_per_atom": 6, "band_gap_eV": 3.59, "band_gap_with_spin_orbit_eV": 3.55, "magnetic_order": "none"}, "notes_on_the_results": {"notes": ["With 2% less and more volume (steps of 0.02 in ln V), and the shape and atoms relaxed, the pressure changes by +2.31 and −2.32 GPa, which is a bulk modulus of 116 GPa. Each 1% of volume changes a by 0.29% and c by 0.43%.", "The r²SCAN gap changes by +109 meV when squeezed and by −102 meV when stretched, so dE/d ln V is −5.26 eV and dE/dP is 45.4 meV per GPa.", "The gap stays direct, so the least direct gap has nearly the same slope.", "The remaining notes are on the crystal's structure and ground state.", "The crystal lies 6 meV per atom above another structure of this formula, one built by analogy with a form of K₃U₃Si₂O₁₃, in space group P31c."]}, "run_times": {"this_property": ["r²SCAN relaxation in a fixed cell, 5 runs (42 atoms, 80 k-points): from 21 s (2 steps) to 51 s (5 steps) on 16 vCPUs (AMD EPYC), summing to 3.0 min.", "r²SCAN single point with band energies, 3 runs (42 atoms, 3×3×3 k-mesh, bands at 18 k-points): 16 to 18 s each on 16 vCPUs (AMD EPYC), summing to 52 s.", "Together these used 61 vCPU-minutes."]}}